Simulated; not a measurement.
{"formula": "Sr8IrAu2", "space_group": "C2/m", "property": "orbital make-up of the electronic states", "method": {"name": "r²SCAN+rVV10, with Löwdin's projections of the states", "program": "our DFT code", "known_error": "In our tests on 61 crystals, our DFT code and VASP agreed within 0.05 eV on a centre and 1 point on a share nine times in ten, but another choice of orbitals often changes a share by 10 to 60% of itself, and typically moves a centre by 0.1 eV, or by 0.3 for an early metal's d and 0.7 for a metal's p."}, "notes": ["Our DFT code projects the states on free atoms' orbitals, made orthogonal by Löwdin's method, and our own script averages over energy, so counts and shares are approximate.", "A shell's centre is the mean energy of the middle 80% of its filled states, over all its element's atoms, and its marks are the means around their 10% and 90% points. Its count includes its share of the bonds, so a formally empty shell has one too.", "Energies are from the Fermi level, and states are counted down to −12 eV. A shell may have gaps between its marks, so its centre is a mean and needn't be a level. Weight in a distant band can pull a mark far out, and the centre too.", "Densities of states are of both spins, and are converged to about 5%, except beside narrow peaks and in dips. Those at the Fermi level are averaged over about 0.1 eV, so beside a steep edge they take in its tail.", "The rest of the states lies in shells that aren't named, such as most elements' outer s, or in no orbital, as between the atoms. Most metals' empty p shells aren't projected on, so their neighbours' counts and shares take in part of that weight.", "The empty d shell of Sr is projected on for the shares, and not for the counts.", "The d shell of Sr is wide enough to take in part of the neighbours' states, so its weight at the Fermi level can be too high.", "These states are calculated without spin–orbit coupling, which would split Au 5d and Ir 5d."], "values": {"filled_shells": {"Ir 5d": {"electrons_per_atom": 8.9, "centre_eV": -1.76, "lower_mark_eV": -2.0, "upper_mark_eV": -1.4}, "Au 5d": {"electrons_per_atom": 9.9, "centre_eV": -4.86, "lower_mark_eV": -5.0, "upper_mark_eV": -4.7}}, "states_at_the_fermi_level_per_eV_per_atom": 0.69, "mean_states_per_eV_per_atom_in_ranges_from_the_fermi_level": {"−1.5 to 0 eV": 0.57, "−0.3 to 0 eV": 0.54, "0 to 0.3 eV": 0.8, "0 to 1.5 eV": 1.01}, "shares_at_the_fermi_level_percent": {"Sr 4d": 66, "Ir 5d": 2, "Au 5d": 1, "the rest": 32}, "states_at_the_fermi_level_per_eV_per_atom_of_its_element": {"Sr 4d": 0.62, "Ir 5d": 0.13, "Au 5d": 0.027}}, "structure": {"cell": {"a": 14.3, "b": 8.743, "c": 7.436, "beta": 91.19}, "sites": [["Sr", "4i", 0.1207, 0, 0.3189], ["Sr", "4i", 0.3716, 0, 0.659], ["Sr", "8j", 0.1181, 0.2401, 0.8398], ["Ir", "2a", 0, 0, 0], ["Au", "4i", 0.2566, 0, 0.9989]], "relaxed_in": "r²SCAN+rVV10", "starting_structure": "a calculated one from the Alexandria database"}, "ground_state": {"method": "r²SCAN+rVV10", "program": "our DFT code", "energy_above_hull_meV_per_atom": 68, "magnetic_order": "none"}, "notes_on_the_results": {"notes": ["Within 1.5 eV of the Fermi level the density of states, per eV and atom and averaged over about 0.1 eV, is highest (1.23) at +1.30 eV. Within 1.5 eV of the Fermi level it is lowest (0.47) at −0.75 eV."]}, "run_times": {"this_property": ["Our DFT code, r²SCAN+rVV10 single point with density of states, 2 runs (11 atoms, 5×5×5 k-mesh, 9×9×9 k-mesh for the density of states): 59 to 73 s each on 16 vCPUs (AMD EPYC).", "Of these, the runs added for the analysis of the shells (methods run: r²SCAN+rVV10) used 16 vCPU-minutes.", "Of these, the runs added for the analysis of the Fermi level (methods run: r²SCAN+rVV10) used 19 vCPU-minutes.", "A calculation may also rest on runs that weren't added for it."]}}